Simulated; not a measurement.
{"formula": "Ca4In2O", "space_group": "I4_1/amd", "property": "orbital make-up of the electronic states", "method": {"name": "r²SCAN, with Löwdin's projections of the states", "program": "our DFT code", "known_error": "In our tests on 61 crystals, our DFT code and VASP agreed within 0.05 eV on a centre and 1 point on a share nine times in ten, but another choice of orbitals often changes a share by 10 to 60% of itself, and typically moves a centre by 0.1 eV, or by 0.3 for an early metal's d and 0.7 for a metal's p."}, "notes": ["Our DFT code projects the states on free atoms' orbitals, made orthogonal by Löwdin's method, and our own script averages over energy, so counts and shares are approximate.", "A shell's centre is the mean energy of the middle 80% of its filled states, over all its element's atoms, and its marks are the means around their 10% and 90% points. Its count includes its share of the bonds, so a formally empty shell has one too.", "What a shell has below the lowest energy that is counted, as in the 2s bands of N, O and F, is left out, so its count can be short.", "Energies are from the Fermi level, and states are counted down to −12 eV, or −17 for In 5s. A shell may have gaps between its marks, so its centre is a mean and needn't be a level. Weight in a distant band can pull a mark far out, and the centre too.", "Densities of states are of both spins, and are converged to about 5%, except beside narrow peaks and in dips. Those at the Fermi level are averaged over about 0.1 eV, so beside a steep edge they take in its tail.", "The rest of the states lies in shells that aren't named, such as most elements' outer s, or in no orbital, as between the atoms. Most metals' empty p shells aren't projected on, so their neighbours' counts and shares take in part of that weight.", "The empty d shell of Ca is projected on for the shares, and not for the counts.", "The d shell of Ca is wide enough to take in part of the neighbours' states, so its weight at the Fermi level can be too high.", "These states are calculated without spin–orbit coupling, which would split In 5p."], "caution": "The crystal's structure or ground state is in some doubt; see the notes after the results.", "values": {"filled_shells": {"In 5s": {"electrons_per_atom": 1.5, "centre_eV": -5.85, "lower_mark_eV": -7.3, "upper_mark_eV": -3.5}, "In 5p": {"electrons_per_atom": 3.3, "centre_eV": -1.89, "lower_mark_eV": -4.3, "upper_mark_eV": -0.8}, "O 2p": {"electrons_per_atom": 5.4, "centre_eV": -5.42, "lower_mark_eV": -5.9, "upper_mark_eV": -5.0}}, "states_at_the_fermi_level_per_eV_per_atom": 0.14, "mean_states_per_eV_per_atom_in_ranges_from_the_fermi_level": {"−1.5 to 0 eV": 0.32, "−0.3 to 0 eV": 0.086, "0 to 0.3 eV": 0.49, "0 to 1.5 eV": 0.65}, "shares_at_the_fermi_level_percent": {"Ca 3d": 52, "In 5p": 27, "In 5s": 6, "O 2p": 1, "the rest": 14}, "states_at_the_fermi_level_per_eV_per_atom_of_its_element": {"Ca 3d": 0.13, "In 5s": 0.029, "In 5p": 0.13, "O 2p": 0.01}}, "structure": {"origin_choice": 2, "cell": {"a": 4.921, "c": 27.595}, "sites": [["Ca", "8e", 0, 0.25, 0.1254], ["Ca", "8e", 0, 0.25, 0.7902], ["In", "8e", 0, 0.25, 0.2881], ["O", "4a", 0, 0.75, 0.125]], "relaxed_in": "r²SCAN", "starting_structure": "a calculated one, made by putting other elements into a structure from the Materials Project or the Crystallography Open Database and relaxing it with the learned potential PET-OMat"}, "ground_state": {"method": "r²SCAN", "program": "our DFT code", "energy_above_hull_meV_per_atom": 24, "magnetic_order": "none"}, "notes_on_the_results": {"notes": ["Within 1.5 eV of the Fermi level the density of states, per eV and atom and averaged over about 0.1 eV, is highest (1.24) at +1.45 eV. Within 1.5 eV of the Fermi level it is lowest (0.087) at −0.10 eV.", "The remaining notes are on the crystal's structure and ground state.", "The ground state's bands, in r²SCAN, touch or overlap only slightly, and that functional can close a real gap."]}, "run_times": {"this_property": ["Our DFT code, r²SCAN single point with density of states, 2 runs (14 atoms, 8×8×8 k-mesh, 14×14×14 k-mesh for the density of states): 43 s each on 16 vCPUs (AMD EPYC).", "Of these, the runs added for the analysis of the shells (methods run: r²SCAN) used 11 vCPU-minutes.", "Of these, the runs added for the analysis of the Fermi level (methods run: r²SCAN) used 11 vCPU-minutes.", "A calculation may also rest on runs that weren't added for it."]}}